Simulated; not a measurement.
{"formula": "LaNbO4", "space_group": "I4_1/a", "property": "Seebeck coefficient against doping and temperature", "of": {"carriers": "electrons"}, "method": {"name": "Boltzmann equation at a constant relaxation time, on HSE06's bands with spin–orbit coupling", "program": "The DFT code and BoltzTraP2 26.3.1", "known_error": "In our only tests with gaps over 1 eV in r²SCAN, on three oxides and TiCoSb, whose gaps reach 2.2 eV, it fell short of all 14 measured coefficients, typically by a third. Our tests had bands that were fitted to HSE06's levels at fewer k-points."}, "notes": ["Each mass is that of one parabolic band with as many electrons and the same conductivity or Seebeck coefficient.", "The values without an axis are for grains of all orientations side by side.", "While one sign of carrier conducts, the coefficient depends on how the relaxation time changes with energy, and not on its length. The second set of values has scattering in proportion to the density of states, which in doped crystals missed measurements by more, nearly always falling short, and sometimes had the wrong sign.", "Doping only moves the Fermi level in the static crystal's bands, which is crude at 10²¹ per cm³. Phonon drag and polarons are left out, and whether the crystal can be so doped or so heated isn't calculated.", "The remaining notes are on the crystal's structure and ground state.", "In a wide-gap oxide of Ti, V, Nb, Ta, Mo or W, the gap in r²SCAN is typically 0 to 15% below the measured edge of absorption, by our tests."], "caution": "Some of these results are doubtful; see the notes after them.", "values": {"net_doping_per_cm3": [1e+18, 1e+19, 1e+20, 1e+21], "seebeck_coefficient_microvolt_per_K": {"300 K": [-736, -538, -340, -149], "600 K": [-802, -603, -405, -208], "900 K": [-830, -632, -433, -234]}, "seebeck_coefficient_with_scattering_by_density_of_states_microvolt_per_K": {"300 K": [-728, -530, -331, -127], "600 K": [-773, -574, -375, -175], "900 K": [-801, -602, -404, -204]}, "seebeck_coefficient_by_axis_microvolt_per_K": {"a": {"300 K": [-734, -536, -338, -146], "600 K": [-798, -600, -401, -204], "900 K": [-826, -628, -429, -230]}, "c": {"300 K": [-768, -570, -372, -189], "600 K": [-849, -650, -452, -254], "900 K": [-872, -674, -475, -274]}}, "conductivity_over_relaxation_time_1e18_per_ohm_m_s": {"300 K": [0.0096, 0.096, 0.95, 9.4], "600 K": [0.0089, 0.089, 0.89, 8.7], "900 K": [0.0077, 0.077, 0.77, 7.4]}, "conductivity_over_relaxation_time_by_axis_1e18_per_ohm_m_s": {"a": {"300 K": [0.014, 0.14, 1.4, 13], "600 K": [0.012, 0.12, 1.2, 12], "900 K": [0.01, 0.1, 1.0, 10]}, "c": {"300 K": [0.0015, 0.015, 0.15, 1.7], "600 K": [0.002, 0.02, 0.2, 2.2], "900 K": [0.0021, 0.021, 0.21, 2.2]}}, "fermi_level_above_the_conduction_band_bottom_eV": {"300 K": [-0.17, -0.11, -0.05, 0.03], "600 K": [-0.38, -0.26, -0.14, 0.0], "900 K": [-0.61, -0.43, -0.25, -0.06]}, "conductivity_mass_in_electron_masses": {"300 K": [3.0, 3.0, 3.0, 3.0], "600 K": [3.2, 3.2, 3.2, 3.2], "900 K": [3.7, 3.7, 3.7, 3.8]}, "seebeck_mass_in_electron_masses": {"300 K": [6.6, 6.6, 6.5, 6.0], "600 K": [5.4, 5.4, 5.4, 5.1], "900 K": [4.5, 4.5, 4.5, 4.3]}, "highest_power_factor_over_relaxation_time_1e10_W_per_m_K2_s": {"300 K": 21, "600 K": 38, "900 K": 41}, "doping_at_that_power_factor_per_cm3": {"300 K": 1e+21, "600 K": 1e+21, "900 K": 1e+21}, "seebeck_coefficient_at_that_power_factor_microvolt_per_K": {"300 K": -152, "600 K": -208, "900 K": -234}, "gap_of_these_bands_eV": 5.77}, "structure": {"origin_choice": 2, "cell": {"a": 5.406, "c": 11.625}, "sites": [["La", "4a", 0, 0.25, 0.125], ["Nb", "4b", 0, 0.25, 0.625], ["O", "16f", 0.1609, 0.0067, 0.7109]], "relaxed_in": "r²SCAN", "starting_structure": "a calculated one from the Materials Project"}, "ground_state": {"method": "r²SCAN", "program": "dft", "energy_above_hull_meV_per_atom": 0, "magnetic_order": "none"}, "notes_on_the_results": {"notes": ["HSE06's levels were calculated at every k-point. A rough fit to them, from r²SCAN's bands, served only to choose the first of those k-points.", "The bands have a gap of 5.77 eV, against a gap of 4.67 eV in r²SCAN with spin–orbit coupling. HSE06 places f bands only roughly, so these results would be unreliable if the narrow f bands of La lay near a band edge, which this calculation doesn't tell.", "Within 0.3 eV of their bottom, the conduction bands have minima at a point near k = (0.4, 0.53, 0.01) (one valley) and at the zone-boundary point k = (0, 0, 1) (one valley, shared by 2 bands, 0.07 eV higher). Here k is in the reciprocal axes of the conventional cell. Valleys with a barrier of under 15 meV between them count as one. Where two bands cross, the interpolation can make the crossing look like a valley.", "The sums count the calculated bands' states within 1.2 eV of the band edges, with BoltzTraP2's limit on the Fermi function's argument (fd._FD_XMAX) set to 60. For the second set, our script finds the mean squared velocity at each energy in bins of 0.005 meV, on up to eight randomly shifted k-meshes.", "BoltzTraP2 interpolated the bands from 230 k-points that symmetry leaves distinct, and misses further points near the edges by about 1 meV. As a check, the sums were repeated with those further points in the interpolation, with other random shifts. That changes the given tables of Seebeck coefficients and conductivities by 1% or less, with a coefficient's size taken as at least 86 μV/K and at most 500.", "The highest power factor is sought among the dopings of 10¹⁷ to 10²¹ per cm³ that give the coefficient the carriers' own sign, and leave the Fermi level within 0.5 eV of the gap. At 600 and 900 K it is still rising at one of those limits."]}, "run_times": {"this_property": ["r²SCAN+SOC single point with band energies, 7 runs (12 atoms, 75 k-points): from 6 s (bands at 8 k-points) to 23 s (bands at 87 k-points) on 16 vCPUs (AMD EPYC), summing to 91 s.", "Gaussian-process model of a hybrid's correction to the bands, 3 runs: 1 to 3 s each on 4 vCPUs (AMD EPYC), summing to 6 s.", "HSE06+SOC single point with band energies, 5 runs (12 atoms, 3×3×3 k-mesh, light settings): from 75 s (bands at 15 k-points) to 18 min (bands at 132 k-points) on 16 vCPUs, summing to 30 min.", "BoltzTraP2, band interpolation and Boltzmann transport, 2 runs (12 atoms, 15 bands): 51 s (270 irreducible k-points) and 55 s (230 irreducible k-points) on 4 vCPUs (AMD EPYC).", "BoltzTraP2, band interpolation and search for valleys (12 atoms, 15 bands, 230 irreducible k-points): 5 s on 4 vCPUs (AMD EPYC).", "Together these used 8.7 vCPU-hours."]}}